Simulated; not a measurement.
{"fragment": "CH3", "formula": "CH3", "covered_by": "dmbd*, 3 in the cell, or 1.9 a nm²", "abbreviations": {"dmbd": "2,3-dimethylbutadiene, C6H10"}, "face": "RuAl(100)", "about": "Part of a network of reactions for the thermal atomic layer deposition of RuAl on itself. The slab was cut from the crystal at rev-vdW-DF2's lattice (a = 2.993 Å), and is 8.8 Å thick, with its lowest 57% of atoms held and Al outermost. In rev-vdW-DF2 it had the lowest surface energy of 8 endings of 5 low-index faces that aren't polar, each in its smallest cell, at chemical potentials midway between those of the film's equilibria with its two neighbouring solids. In rev-vdW-DF2's tests of this slab with Cl, CO and an adatom, a finer k-mesh than the energies' moved an energy of adsorption by up to 0.02 eV (0.9%), a wider cell (where the site was the same) by 0.02 eV (0.9%), and more held layers by 0.02 eV (1.2%), where the percentages are of those energies' mean size.", "method": "Plane-wave PAW DFT in our DFT code. rev-vdW-DF2 made the structures and vibrations, from starts that learned potentials proposed, and r²SCAN+rVV10, optB88-vdW and RPBE are single points on those structures. optB88-vdW is close kin to rev-vdW-DF2, so their agreement shows little. RPBE has no dispersion, so it binds large fragments too weakly, to the slab and to each other. A star marks what is adsorbed. Energies are electronic, with no zero-point energy unless they say so. PET-MAD ran with D3 dispersion. The slab is Al72Ru54, with its lowest 72 atoms held, in a cell of 1.61 nm² by 25 Å, with a dipole correction. Its k-mesh is 2×2 shifted for structures and 3×3 for energies, which are extrapolated from a Gaussian smearing of 0.2 eV. Each energy had a search for lower electronic states. rev-vdW-DF2's also tested for a magnet, and the other methods have spin only where it found one. In a bond or a structure the slab's atoms are marked (s) and the layer's (l), and z is from the slab's highest atom under the layer alone. Atoms count as bonded within 1.22 times the sum of their covalent radii plus 0.1 Å, and hollows of different stacking aren't told apart. Wavenumbers are with the slab held still, so by the reduced mass the stretch of a bond to one of its atoms is too low, by up to about half where that atom is much the lighter. The layer is held still too, so the stretch of a heavy atom's bond to one of its light atoms can be several times too low. The layer's copies are spectators, and whatever the equation names is added to them. Every structure has that same count, which stay whole on the slab but are arranged anew, and its energy is taken against the layer alone, as its own search arranged it, which needn't be the lowest way. What is added can squeeze the spectators into the rest of a small cell, which can cost more than on a wide face at this coverage. Only a metal atom that is added, bare or in a complex, may bond to spectators, and not if one of its ligands is their like. Any other bond to one counts as another species, and so as another step. Whether such a layer would form, or last at a process's temperature, isn't tested here.", "the_layer_alone_in_rev-vdW-DF2": {"copies_by_their_bonds": {"C to 1 Al (×3)": 2, "C to 1 Al (×2)": 1}}, "known_errors": ["Against 9 binding energies of H, O and small molecules on Ru, Rh and Ir, derived from measurements, the mean absolute error was 0.33 eV (29% of the mean size) in rev-vdW-DF2, 0.49 (43%) in r²SCAN+rVV10, 0.33 (29%) in optB88-vdW and 0.29 (25%) in RPBE. In rev-vdW-DF2, all of them were too strong. RPBE's error is mostly that of NH₃ and two alkanes, which it binds too weakly or not at all. In rev-vdW-DF2, 7 differences between them of over 0.2 eV (0.61 on average) were 25% off, and 100% had the right sign. So rev-vdW-DF2 missed our pass mark (0.2 eV and 25%, with differences under 50% off and 85% right in sign). Trends between faces are barely tested. No measured case had a halogen, a precursor or a large ligand, or was on Mo or a compound.", "That check is of clean faces. Among spectators only two values were checked, water's binding among O on Ru and CO's barrier to burning among O on Rh (with 0.44 of a layer, against the measured 0.5), and the mean absolute error was 0.18 eV (20% of the mean size) in rev-vdW-DF2, 0.33 (37%) in r²SCAN+rVV10, 0.18 (21%) in optB88-vdW and 0.27 (30%) in RPBE. These are too few for a pass.", "A lower arrangement may exist. A fragment that is no step's reactant has seldom had such a start.", "Of 161 random states and tops on covered faces, a search twice as long from another seed found one lower by over 0.1 eV for 29 (18%), by 1.12 eV at most, and only a higher one for 25. It found one for 1 of the 2 that had none.", "In 14 random cases with no spin in the narrower cells, VASP's r²SCAN+rVV10 gave the saddles' heights over their two ends within 0.008 eV of this program's on average (1.0% of their mean size), and 0.04 eV at worst."], "search": "The learned potential PET-MAD relaxed 68 starts, and then 32 changes to the lowest. Some were set aside, as a spectator broke up (11 starts); it bonded to a spectator (4 starts). Another learned potential relaxed the lowest again. DFT relaxed 3 of the proposed structures.", "reaction": "CH3(g) → CH3*", "its_energy_eV": {"covered": {"rev-vdW-DF2": -2.34, "r²SCAN+rVV10": -2.1, "optB88-vdW": -2.38, "RPBE": -1.94, "range": "0.44 eV, 20% of their mean size (0.28 eV without RPBE)", "signs": "agree"}, "clean": {"rev-vdW-DF2": -2.35, "r²SCAN+rVV10": -2.12, "optB88-vdW": -2.38, "RPBE": -2.03}}, "rise_from_the_clean_face_eV": {"rev-vdW-DF2": 0.02, "r²SCAN+rVV10": 0.03, "optB88-vdW": 0.0, "RPBE": 0.09, "range": "0.09 eV, of values near zero (0.03 eV without RPBE)", "signs": "too near zero to tell"}, "in_rev-vdW-DF2": {"bonded": "C to 1 Al", "bonded_on_the_clean_face": "C to 1 Al", "bonds_to_the_slab_Å": {"C1–Al(s)": [2.01]}, "own_bonds_Å": {"C1–H2": 1.1, "C1–H3": 1.1, "C1–H4": 1.1}, "bader_charge_e": -0.79, "bader_charges_e": {"C1": -0.68, "H2": -0.03, "H3": -0.04, "H4": -0.04}, "work_function_eV": {"the_layer_alone": 3.53, "with_it": 3.68}, "to_the_nearest_spectators_Å": ["H3–H(l) 3.00", "H2–H(l) 3.11", "H4–H(l) 3.14"], "structure_Å": "C1 0.00 0.00 2.04; H2 0.34 0.96 2.46; H3 -1.01 -0.19 2.45; H4 0.66 -0.78 2.45; Al(s) 0.00 0.01 0.03; H(l) -4.00 0.06 2.60; H(l) -0.39 3.98 2.59; H(l) 2.07 -3.58 2.17"}, "notes": ["Some of the clean face's values are from a cell of another width."], "doubts": ["Some of these results are doubtful; see the notes after them."], "notes_on_the_results": {"doubts": ["The layer alone had the program's warning on its electronic state: density in vacuum."]}, "run_times": ["a search for a fragment's layers with the learned potential PET-MAD (270 atoms): 7,916 s on 16 vCPUs (AMD EPYC).", "anneals by molecular dynamics, and relaxations with a learned potential, and not DFT (174 atoms): 69 s on one shared H100.", "relaxations with a learned potential, and not DFT, 2 runs (174 to 178 atoms): 2 s each on one shared H100.", "rev-vdW-DF2 relaxation of a slab in our DFT code, 7 runs (174 to 178 atoms): 139 to 465 s each on 16 vCPUs (AMD EPYC, Intel Xeon).", "rev-vdW-DF2 single point on a slab in our DFT code, with a search for lower electronic states, 4 runs (174 to 178 atoms): 41 to 382 s each on 16 vCPUs (AMD EPYC).", "a search for a fragment's poses with the learned potential PET-MAD (130 atoms): 152 s on 16 vCPUs (AMD EPYC).", "a search for a fragment's poses among spectators with the learned potential PET-MAD (178 atoms): 656 s on 16 vCPUs (AMD EPYC).", "r²SCAN+rVV10 single point on a slab in our DFT code, with a search for lower electronic states, 2 runs (174 to 178 atoms): 233 to 295 s each on 16 vCPUs (AMD EPYC).", "optB88-vdW single point on a slab in our DFT code, with a search for lower electronic states, 2 runs (174 to 178 atoms): 85 to 93 s each on 16 vCPUs (AMD EPYC).", "RPBE single point on a slab in our DFT code, with a search for lower electronic states, 2 runs (174 to 178 atoms): 80 to 88 s each on 16 vCPUs (Intel Xeon).", "rev-vdW-DF2 force constants of an adsorbate by finite differences in our DFT code (178 atoms): 696 s on 16 vCPUs (AMD EPYC)."]}